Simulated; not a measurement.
{"formula": "Ag3NbS4", "space_group": "P-43m", "property": "point defect", "of": {"defect": "Cl on S's site"}, "method": {"name": "r²SCAN+rVV10 supercell at one k-point, searched from several starting structures in PBEsol, corrected for its size, and set against HSE06's band edges", "program": "VASP 6.6.1, with our DFT code for the band edges and the permittivity, and pydefect 0.10.1 for the correction"}, "notes": ["Charges from +1 to −1 were calculated, in a supercell of 48 atoms whose images lie 10.4 Å apart. There, at one mean-value k-point, away from Γ, VASP relaxed twelve defect structures with PBEsol, and then, with r²SCAN+rVV10, the best at each charge that the defect held. A relaxation stops, often at its first step in the second functional, once it is predicted to gain under 4 meV more in the first or 8 meV in the second, and that gain is counted. One that runs out of steps may have up to 50 meV left. The size correction (after Kumagai and Oba) uses a static permittivity of 5.2.", "Cl₂ is taken as no richer than at 1000 K and 1 bar, and all else is at 0 K.", "The remaining notes are on the crystal's structure and ground state.", "r²SCAN+rVV10 puts Cu's and Ag's filled d levels too high, so such a compound's gap is typically 0.6 to 1.1 eV too narrow, and can close."], "caution": "Some of these results are doubtful; see the notes after them.", "values": {"host_band_gap_eV": 2.56, "stable_charges": [1, 0, -1], "transition_levels": [{"charges": "+1/0", "above_valence_band_eV": 1.38, "below_conduction_band_eV": 1.18}, {"charges": "0/-1", "above_valence_band_eV": 1.61, "below_conduction_band_eV": 0.94}], "formation_energy_with_fermi_level_at_valence_band_top_eV": {"+1": 0.42, "0": 1.8, "-1": 3.41}, "formation_energy_with_fermi_level_in_mid_gap_eV": 1.7, "growth_for_these_energies": {"favours_the_defect": "most", "chemical_potentials_from_elements_at_0_K_eV": {"Cl": -1.39, "S": -0.26}, "in_equilibrium_with": ["the phases into which the crystal would decompose, in its place", "solid Ag₂S from the Materials Project", "solid AgNbS₃ (structure by analogy)", "solid Ag₅S₂Cl (structure by analogy)", "solid AgNbS₂ from OQMD"]}, "unpaired_electrons": {"+1": 0, "0": 1, "-1": 0}, "capture_of_a_carrier": {"charge_before": 0, "captures": "hole", "zero_phonon_line_eV": 1.38, "relaxation_energy_eV": 0.31, "mean_phonon_energy_meV": 27, "huang_rhys_factor": 11.3, "classical_barrier_to_nonradiative_capture_eV": 0.91, "emission_peak_if_radiative_eV": 1.07, "emission_width_at_300_K_eV": 0.31}}, "structure": {"cell": {"a": 5.988}, "sites": [["Ag", "3c", 0, 0.5, 0.5], ["Nb", "1b", 0.5, 0.5, 0.5], ["S", "4e", 0.2741, 0.2741, 0.2741]], "relaxed_in": "r²SCAN+rVV10", "starting_structure": "a calculated one, made by putting other elements into a structure from the Materials Project or the Crystallography Open Database and relaxing it with the learned potential PET-OMat"}, "ground_state": {"method": "r²SCAN+rVV10", "program": "our DFT code", "energy_above_hull_meV_per_atom": 41, "magnetic_order": "none"}, "notes_on_the_results": {"notes": ["Aligned by the mean electrostatic potential, HSE06's valence-band top lies 0.41 eV below r²SCAN+rVV10's, and its conduction-band bottom 0.31 eV above r²SCAN+rVV10's, whose gap is 1.84 eV with the supercell's settings. Unless it is said below, a deep level stays put while those edges move, so its depth changes by that edge's shift.", "At a charge of +1, it has 1 Nb at 2.38 Å and 3 Ag at 2.84 Å, where S had 1 Nb at 2.34 Å and 3 Ag at 2.52 Å. At a charge of 0, with one unpaired electron and 81% of the atoms' spin on one Nb, it has 1 Nb at 2.47 Å and 2 Ag at 2.78 to 2.86 Å, where S had 1 Nb at 2.34 Å and 3 Ag at 2.52 Å (of which 1 Ag is now 3.11 Å away), and lies 0.3 Å off the site. At a charge of −1, it has 3 Ag at 2.69 to 2.73 Å, where S had 1 Nb at 2.34 Å and 3 Ag at 2.52 Å (of which 1 Nb is now 4.12 Å away), and lies 1.5 Å off the site.", "These energies put the crystal 41 meV per atom above its competing phases of other formulas, so it is taken as level with them, which narrows the chemical potentials' range or fixes them.", "At a charge of 0 the defect can capture a hole from the valence-band top, which frees 1.38 eV. The atoms then move, by 4.8 amu^½ Å in mass-weighted distance, and give 0.31 eV to phonons, so the emission peaks at 1.07 eV. By the forces that set off that motion, the phonons' mean energy is 27 meV, and so the Huang–Rhys factor is 11. That makes the band 0.22 eV wide at half its height in the cold, and 0.31 eV at 300 K. The two states' parabolas cross 0.91 eV up, which is the classical barrier to capture without light. Any error in HSE06's gap passes into these energies. Stiff modes rule the phonons' mean energy, so the Huang–Rhys factor is a lower bound. In our tests in GaN, this method's emission peaks were 0.15 to 0.9 eV too low.", "The charge 0 is stable by only 0.12 eV, which is within this method's error, so it may not be stable at all. Only the nearest neighbours are listed, so longer bonds may be left out. HSE06 often makes so wide a gap too narrow, by a few tenths of an eV or, in the widest, by over 2 eV, so levels may lie further from one edge or both than is given, and one just inside the true gap may be missed. The edges' error also passes into the formation energies of charged states, and of those with a shallow or localised carrier."], "on_the_method": {"known_error": "Twenty donors' levels were 0.15 eV from measured ones on average, but the seven deeper than 0.1 eV were 0.4 off and the worst 1.4; formation energies were 0.5 eV off for Schottky and Frenkel pairs, nearly all in halides, and a like calculation of neutral oxygen vacancies was 0.8 eV off."}}, "run_times": {"this_property": ["Our DFT code, r²SCAN single point, 2 runs (8 atoms): 8 s (54 k-points) and 12 s (256 k-points) on 4 vCPUs (AMD EPYC).", "Our DFT code, r²SCAN single point with band energies, 2 runs (8 atoms, 54 k-points): 11 s (bands at 19 k-points) and 13 s (bands at 13 k-points) on 4 vCPUs (AMD EPYC).", "Our DFT code, HSE06 single point with band energies (8 atoms, 54 k-points, bands at 2 k-points): 43 s on 16 vCPUs (AMD EPYC).", "Our DFT code, r²SCAN single point with band energies (8 atoms, 5×5×5 k-mesh, bands at 4 k-points): 6 s on 4 vCPUs (Intel Xeon).", "Our DFT code, r²SCAN DFPT Γ-point phonons, permittivity and Born charges with their ground state (8 atoms, 5×5×5 k-mesh, further k-points of its own for the field's response): 26 s on 16 vCPUs (AMD EPYC).", "pydefect, finite-size charge corrections, 13 runs: 2 to 6 s each on 4 vCPUs (AMD EPYC), summing to 38 s.", "Its runs, timed or not, include those on the perfect crystal, and any on an element, but not those behind its hull of competing phases."]}}